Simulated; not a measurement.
{"formula": "NaReO2F4", "space_group": "P-42_1m", "property": "Bader charges", "method": {"name": "r²SCAN+rVV10, with Bader's analysis of the density", "program": "our DFT code", "known_error": "In our tests on over 100 crystals, our DFT code's and VASP's mean charges of an element differed by 0.01 e in the median, and by about 0.3 e at most, in perchlorates, where our DFT code's match a calculation with all the electrons."}, "notes": ["Sites are numbered by element in the order of the structure's list, and are given only where an element's atoms differ by 0.05 e or more.", "A Bader charge is not an oxidation state: in a salt it's usually smaller, and in an alloy it also counts how the atoms share the space.", "Our own script averages the atoms' charges, and gives any maximum of the density on a bond between two like atoms of a non-metal or metalloid to those atoms.", "The values leave out spin–orbit coupling.", "The remaining notes are on the crystal's structure and ground state.", "The gap of a halide in r²SCAN+rVV10 is typically 25 to 35% too narrow, by our tests.", "With spin–orbit coupling a gap in r²SCAN+rVV10 is usually too narrow, so it needn't be nearer the real one than the gap without."], "structure": {"cell": {"a": 4.929, "c": 9.079}, "sites": [["Na", "2c", 0, 0.5, 0.0908], ["Re", "2c", 0, 0.5, 0.706], ["O", "4e", 0.1894, 0.6894, 0.5911], ["F", "4e", 0.178, 0.678, 0.8816], ["F", "4e", 0.2354, 0.7354, 0.2587]], "relaxed_in": "r²SCAN+rVV10", "starting_structure": "a calculated one, made by putting other elements into a structure from the Materials Project or the Crystallography Open Database and relaxing it with the learned potential PET-OMat"}, "values": {"mean_charges_e": {"Na": 0.91, "Re": 3.23, "O": -0.7, "F": -0.69}, "charges_of_unlike_sites_e": {"F1": -0.74, "F2": -0.63}, "mean_basin_volumes_Å3": {"Na": 8.0, "Re": 8.8, "O": 16.2, "F": 15.3}}, "ground_state": {"method": "r²SCAN+rVV10", "program": "our DFT code", "energy_above_hull_meV_per_atom": 0, "magnetic_order": "none"}, "run_times": {"this_property": ["Our DFT code, r²SCAN+rVV10 single point with Bader charges (16 atoms, 192 k-points): 41 s on 4 vCPUs (Intel Xeon)."]}}